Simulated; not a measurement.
{"formula": "ScPt2Si", "space_group": "Cmcm", "property": "plasma frequency and Fermi velocity", "method": {"name": "r²SCAN", "program": "The DFT code and BoltzTraP2 26.3.1", "known_error": "In our tests on 28 metals, its plasma frequencies missed the measured ones by 13% in the median and were mostly too high, most of all in the magnets Fe and FeSn, at 1.7 and 2.6 times the measured."}, "notes": ["BoltzTraP2 interpolated the bands from 283 irreducible k-points. The sums over the Fermi surface are at 300 K, without spin–orbit coupling. The plasma frequency is Drude's, unscreened. All electrons are taken to have one mean free path λ, which isn't calculated. Correlations that make electrons heavier are left out."], "values": {"plasma_frequency_eV": 3.73, "rms_fermi_velocity_1e5_m_per_s": 5.92, "resistivity_times_mean_free_path_1e-16_ohm_m2": 22.5, "lowest_plasma_frequency_eV": 2.87, "highest_plasma_frequency_eV": 5.0, "resistivity_times_mean_free_path_along_best_axis_1e-16_ohm_m2": 13.2, "resistivity_times_mean_free_path_along_worst_axis_1e-16_ohm_m2": 35.4}, "structure": {"cell": {"a": 3.705, "b": 9.835, "c": 6.971}, "sites": [["Sc", "4c", 0, 0.049, 0.25], ["Pt", "8f", 0, 0.361, 0.0481], ["Si", "4c", 0, 0.7676, 0.25]], "relaxed_in": "r²SCAN", "starting_structure": "a calculated one from the Materials Project"}, "ground_state": {"method": "r²SCAN", "program": "dft", "energy_above_hull_meV_per_atom": 0, "magnetic_order": "none"}, "notes_on_the_results": {"notes": ["The plasma frequency is 5.00 eV along a, 2.89 along b and 2.87 along c, with a root mean square of 3.73.", "The resistivity times λ is 13.2 × 10⁻¹⁶ Ω m² along a, 33.8 along b and 35.4 along c, with a harmonic mean of 22.5."]}, "run_times": {"this_property": ["r²SCAN single point with band energies (8 atoms, 384 k-points, bands at 120 k-points): 14 s on 4 vCPUs (AMD EPYC).", "r²SCAN single point with band energies, 2 runs (8 atoms, 384 k-points): 6 s (bands at 283 k-points) and 6 s (bands at 320 k-points) on 16 vCPUs (AMD EPYC).", "BoltzTraP2, band interpolation and Boltzmann transport, 2 runs (8 atoms, 4 bands): 5 s (120 irreducible k-points) and 5 s (283 irreducible k-points) on 4 vCPUs (Intel Xeon).", "Together these used 4.8 vCPU-minutes."]}}